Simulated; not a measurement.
{"material": "amorphous Si₆₅Al₁₈Ti₁₇ oxide", "family": "silicate glasses and oxynitrides", "design": {"base": "Si", "second": "Al", "second_percent": 18, "third": "Ti", "third_percent": 17, "fourth": null, "fourth_percent": 0, "nitrogen": 0}, "nominal_atomic_percent": {"Al": 6.19, "O": 65.64, "Si": 22.34, "Ti": 5.84}, "method": "One cell of this glass, which learned potentials quenched from the melt and DFT then relaxed. One cell's values scatter about the glass's. Springs kept the hot anions from pairing. So fast a quench leaves more disorder than a real glass has, and the composition may really crystallise or unmix. VASP then calculated the cells in r²SCAN+rVV10 at one k-point, without spin. A cell counts as relaxed if no force is over 0.15 eV/Å. A learned potential proposes how the ions follow a strain or a field, and directions in which it slides are pinned. That can leave one cell's modulus a fifth too high. The moduli are Voigt's averages, an upper bound. Neighbours are counted within 1.32 times the cation's usual distance to its three nearest anions, and their means are over the cations. The mean bond length averages each kind of bond's median. The formation energy is from the elements' crystals and molecules, whose runs had their own cutoff and k-meshes, with no correction. The electrons' responses are plain r²SCAN's. The spectrum is of independent electrons on a finer mesh, with the empty bands raised by HSE06's shift. Tauc's line is fitted where α is 30,000 to 200,000 per cm, and no gap is given where it ends well below the cells' lowest transitions. The index is at 633 nm, from ε∞ in a finite field, with that spectrum's dispersion.", "check_against_measurements": {"summary": "Against measurements on dense films and bulk glasses of oxides and oxynitrides, this method's mean error, and its root-mean-square error in a change, were: density 1% low and 5% (45 cases); Young's modulus 18% low and 21% (29 cases); index 1% high and 3% (34 cases); dielectric constant κ 3% low and 37% (76 cases); Tauc gap 13% low and 23% (31 cases, and 1 with no value). Over amorphous materials of all sorts, they were 1% high and 2% for 50 bond lengths, and 1% high and 13% for 53 coordination numbers. No formation energy or thermal conductivity was compared.", "properties": {"density": {"bar": "met", "least_change_taken_as_resolved": "12%"}, "Young's modulus": {"bar": "missed, with an error in a change of 21% (23% among films), against a bar of 11% and 64% for predicting no change", "least_change_taken_as_resolved": "26%"}, "refractive index": {"bar": "missed, with an error in a change of 4.1% among films, against a bar of 3.5% and 19% for predicting no change", "least_change_taken_as_resolved": "7%"}, "dielectric constant κ": {"bar": "missed, with an error in a change of 37% (45% among films), against a bar of 15% and 90% for predicting no change", "least_change_taken_as_resolved": "45%"}, "Tauc gap": {"bar": "missed, with an error in a change of 23%, against a bar of 9% and 39% for predicting no change", "least_change_taken_as_resolved": "26%"}, "mean bond length": {"bar": "missed, with an error in a change of 2.7% among films, against a bar of 2% and 22% for predicting no change", "least_change_taken_as_resolved": "4%"}, "mean coordination number": {"bar": "missed, with an error in a change of 13% (15% among films), against a bar of 10% and 69% for predicting no change", "least_change_taken_as_resolved": "17%"}}}, "atoms_in_the_cell": {"Al": 6, "O": 65, "Si": 22, "Ti": 6}, "density_g_per_cm3": 2.52, "youngs_modulus_gpa": 55.996, "mean_coordination": 4.118, "mean_bond_length_angstrom": 1.692, "formation_energy_ev_per_atom": -3.02, "bulk_modulus_gpa": 41.544, "shear_modulus_gpa": 21.953, "failures": [], "structure_from_the_learned_potential": {"cubic_cell_side_angstrom": 11.144, "positions_angstrom": {"Al": [[4.003, 4.913, 6.032], [6.252, 1.71, 10.895], [2.133, 3.978, 8.504], [0.96, 9.146, 0.078], [3.907, 1.445, 9.24], [8.444, 2.078, 4.263]], "O": [[0.637, 3.276, 2.036], [0.656, 11.001, 10.735], [5.25, 6.883, 8.766], [2.117, 9.23, 6.344], [6.489, 0.458, 0.891], [0.058, 0.615, 2.469], [5.797, 1.066, 9.261], [7.124, 4.842, 1.993], [7.325, 1.078, 3.37], [0.688, 5.215, 0.386], [3.427, 4.507, 4.452], [10.722, 6.781, 2.703], [7.803, 5.58, 10.729], [5.264, 2.231, 5.275], [0.549, 7.682, 10.322], [7.573, 3.449, 4.857], [9.244, 3.86, 7.577], [10.581, 5.354, 9.396], [6.759, 8.896, 7.717], [7.259, 9.304, 5.09], [7.418, 8.029, 9.959], [8.952, 8.763, 3.038], [7.294, 3.035, 11.097], [2.211, 6.087, 2.775], [5.142, 10.7, 2.993], [3.183, 11.009, 9.455], [5.699, 4.706, 6.174], [4.032, 1.573, 7.462], [2.296, 2.361, 9.225], [2.54, 1.608, 1.047], [0.091, 2.515, 10.945], [0.382, 4.763, 4.183], [9.464, 4.135, 0.974], [4.987, 2.018, 2.281], [0.532, 10.835, 5.003], [2.412, 0.084, 3.137], [9.183, 1.409, 5.77], [6.996, 7.017, 3.695], [8.187, 0.592, 8.288], [9.043, 7.394, 5.216], [2.698, 9.163, 0.06], [10.6, 1.639, 8.498], [6.533, 7.246, 1.162], [3.78, 0.038, 5.202], [0.014, 9.08, 1.518], [2.071, 5.632, 9.389], [4.526, 2.34, 10.859], [1.103, 2.158, 4.312], [0.728, 3.965, 7.542], [3.01, 8.254, 8.778], [10.581, 6.161, 7.038], [9.78, 2.817, 3.513], [9.149, 7.538, 0.741], [6.908, 2.459, 7.232], [3.377, 8.913, 3.778], [3.436, 6.601, 6.397], [1.015, 7.248, 4.837], [3.549, 4.555, 7.712], [3.459, 4.004, 1.726], [10.721, 9.148, 6.754], [1.14, 11.135, 7.654], [5.971, 0.02, 6.7], [4.826, 5.977, 2.768], [5.111, 9.287, 9.817], [4.821, 8.829, 6.009]], "Si": [[3.866, 2.524, 1.238], [6.371, 6.23, 2.422], [7.898, 4.339, 0.626], [11.009, 3.868, 0.717], [1.02, 0.617, 3.788], [4.599, 1.043, 6.103], [8.025, 8.142, 4.214], [6.09, 0.775, 2.416], [3.488, 9.466, 9.85], [3.726, 10.496, 3.699], [0.129, 3.27, 3.61], [6.38, 3.321, 5.853], [6.71, 0.99, 7.932], [0.792, 10.162, 6.443], [0.812, 6.207, 3.57], [6.111, 8.255, 9.073], [10.021, 8.079, 1.995], [3.492, 5.084, 2.954], [10.526, 4.768, 7.871], [6.24, 9.458, 6.317], [0.653, 6.113, 10.17], [7.745, 7.115, 0.082]], "Ti": [[0.925, 0.979, 9.129], [0.809, 1.225, 0.944], [10.638, 7.517, 5.961], [9.151, 2.008, 7.405], [3.191, 8.215, 5.438], [3.523, 6.579, 8.326]]}}, "structure_relaxed_by_dft": {"cubic_cell_side_angstrom": 11.156, "positions_angstrom": {"Al": [[3.997, 4.917, 6.038], [6.25, 1.711, 10.908], [2.131, 3.981, 8.508], [0.951, 9.166, 0.063], [3.912, 1.451, 9.244], [8.452, 2.073, 4.274]], "O": [[0.626, 3.268, 2.036], [0.657, 11.018, 10.724], [5.254, 6.896, 8.778], [2.114, 9.219, 6.343], [6.495, 0.455, 0.889], [0.067, 0.611, 2.475], [5.8, 1.083, 9.269], [7.138, 4.851, 2.0], [7.333, 1.08, 3.375], [0.696, 5.219, 0.393], [3.419, 4.505, 4.459], [10.748, 6.804, 2.694], [7.814, 5.578, 10.74], [5.268, 2.236, 5.273], [0.549, 7.689, 10.332], [7.586, 3.447, 4.863], [9.248, 3.864, 7.584], [10.596, 5.339, 9.419], [6.755, 8.929, 7.741], [7.28, 9.311, 5.108], [7.426, 8.036, 9.974], [8.964, 8.772, 3.047], [7.297, 3.031, 11.121], [2.212, 6.087, 2.777], [5.159, 10.7, 3.01], [3.187, 11.025, 9.458], [5.695, 4.717, 6.167], [4.035, 1.571, 7.468], [2.301, 2.366, 9.233], [2.526, 1.601, 1.053], [0.093, 2.526, 10.946], [0.367, 4.772, 4.175], [9.475, 4.134, 0.982], [4.98, 1.999, 2.281], [0.548, 10.848, 5.002], [2.43, 0.091, 3.147], [9.193, 1.403, 5.78], [7.004, 7.032, 3.697], [8.195, 0.617, 8.302], [9.065, 7.389, 5.222], [2.692, 9.179, 0.056], [10.622, 1.65, 8.51], [6.527, 7.24, 1.154], [3.792, 0.03, 5.214], [11.153, 9.109, 1.498], [2.068, 5.635, 9.39], [4.519, 2.332, 10.874], [1.117, 2.168, 4.316], [0.725, 3.966, 7.546], [3.007, 8.27, 8.774], [10.61, 6.181, 7.074], [9.794, 2.804, 3.53], [9.151, 7.53, 0.753], [6.901, 2.476, 7.233], [3.378, 8.917, 3.787], [3.452, 6.61, 6.406], [1.01, 7.246, 4.849], [3.542, 4.56, 7.711], [3.461, 3.997, 1.733], [10.731, 9.168, 6.762], [1.167, 0.002, 7.641], [5.989, 0.034, 6.701], [4.833, 5.969, 2.783], [5.11, 9.297, 9.839], [4.829, 8.859, 6.018]], "Si": [[3.857, 2.513, 1.242], [6.375, 6.236, 2.428], [7.908, 4.34, 0.632], [11.02, 3.873, 0.714], [1.037, 0.625, 3.791], [4.606, 1.048, 6.105], [8.042, 8.146, 4.226], [6.097, 0.764, 2.419], [3.486, 9.479, 9.855], [3.736, 10.501, 3.709], [0.129, 3.272, 3.613], [6.384, 3.332, 5.853], [6.716, 1.013, 7.94], [0.802, 10.171, 6.442], [0.811, 6.218, 3.572], [6.116, 8.271, 9.092], [10.029, 8.096, 1.99], [3.493, 5.082, 2.959], [10.535, 4.774, 7.884], [6.253, 9.481, 6.33], [0.657, 6.117, 10.187], [7.751, 7.115, 0.084]], "Ti": [[0.943, 0.976, 9.124], [0.791, 1.225, 0.938], [10.657, 7.529, 5.977], [9.178, 2.012, 7.413], [3.211, 8.219, 5.445], [3.527, 6.595, 8.337]]}}, "run_times": ["melt and quench on the learned potential PET-MAD-S 1.6, 3 runs (99 atoms): 3,464 to 3,537 s each on 4 vCPUs (Intel Xeon).", "r²SCAN+rVV10 relaxation in VASP, 6 runs (96 to 99 atoms): 254 to 1,454 s each on 16 vCPUs (AMD EPYC, Intel Xeon).", "r²SCAN response to a field in VASP, 4 runs (96 to 99 atoms): 727 to 1,681 s each on 16 vCPUs (AMD EPYC, Intel Xeon).", "r²SCAN response to a field in VASP (again, by damped steps, as the Born charges had missed their sum rule), 2 runs (99 atoms): 2,390 to 2,417 s each on 16 vCPUs (AMD EPYC).", "r²SCAN+rVV10 force constants in VASP, 4 runs (96 to 99 atoms): 540 to 867 s each on 16 vCPUs (AMD EPYC, Intel Xeon).", "r²SCAN+rVV10 elastic constants in VASP, 6 runs (96 to 99 atoms): 731 to 1,269 s each on 16 vCPUs (AMD EPYC, Intel Xeon).", "HSE06 levels in VASP, 4 runs (96 to 99 atoms): 133 to 171 s each on 16 vCPUs (AMD EPYC, Intel Xeon).", "r²SCAN optical spectrum in VASP, 4 runs (96 to 99 atoms): 249 to 746 s each on 16 vCPUs (AMD EPYC, Intel Xeon).", "melt and quench on the learned potential PET-MAD-S 1.6 (with VASP's single points, to correct its pressure), 3 runs (96 to 99 atoms): 3,889 to 7,212 s each on 4 vCPUs (AMD EPYC)."]}